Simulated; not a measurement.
{"formula": "Ba2YTaO6", "space_group": "I4/m", "property": "point defect", "of": {"defect": "K on Ba's site"}, "method": {"name": "r²SCAN supercell at one k-point, searched from several starting structures in PBEsol, relaxed in VASP, given its energies by single points in our DFT code, corrected for its size, and set against HSE06's band edges", "program": "VASP 6.6.1 for the supercells' structures, with our DFT code for their energies, our DFT code for the band edges and the permittivity, and pydefect 0.10.1 for the correction", "known_error": "Twenty-four acceptors' levels were 0.26 eV from measured ones on average, and mostly too deep, and localised holes were up to 0.8 eV too deep; formation energies were 0.5 eV off for Schottky and Frenkel pairs, nearly all in halides, and a like calculation of neutral oxygen vacancies was 0.8 eV off. All those tests but the oxygen vacancies' had VASP's energies for the supercells, and not our DFT code's. The cells weren't relaxed again in our DFT code, which would usually change the energies only slightly. A capture's relaxation and emission peak are more sensitive to that."}, "notes": ["Charges from +1 to −1 were calculated, in a supercell of 60 atoms whose images lie 10.3 Å apart. There, at one mean-value k-point, away from Γ, VASP relaxed nine defect structures with PBEsol, and then, with r²SCAN, the best at each charge that the defect held. A relaxation stops, often at its first step in the second functional, once it is predicted to gain under 4 meV more in the first or 8 meV in the second, and that gain is counted. One that runs out of steps may have up to 50 meV left. The size correction (after Kumagai and Oba) uses a static permittivity of 34 to 36 by axis.", "The remaining notes are on the crystal's structure and ground state.", "In a wide-gap oxide of Ti, V, Nb, Ta, Mo or W, the gap in r²SCAN is typically 0 to 15% below the measured edge of absorption, by our tests."], "caution": "Some of these results are doubtful; see the notes after them.", "values": {"host_band_gap_eV": 5.06, "stable_charges": [1, 0, -1], "transition_levels": [{"charges": "+1/0", "above_valence_band_eV": null, "below_conduction_band_eV": null}, {"charges": "0/-1", "above_valence_band_eV": 0.73, "below_conduction_band_eV": 4.33, "kind": "hole localised at the defect"}], "formation_energy_with_fermi_level_at_valence_band_top_eV": {"+1": null, "0": 1.26, "-1": 1.99}, "formation_energy_with_fermi_level_in_mid_gap_eV": -0.54, "growth_for_these_energies": {"favours_the_defect": "most", "chemical_potentials_from_elements_at_0_K_eV": {"K": -1.91, "Ba": -5.3}, "in_equilibrium_with": ["O₂ gas at 1000 K and 1 bar", "solid Y₂O₃ from the Materials Project", "solid K₃TaO₄ (structure by analogy)", "solid K₂BaTa₂O₇ from OQMD"]}, "unpaired_electrons": {"+1": null, "0": 1, "-1": 0}, "capture_of_a_carrier": {"charge_before": 0, "captures": "electron", "zero_phonon_line_eV": 4.33, "relaxation_energy_eV": 1.29, "mean_phonon_energy_meV": 51, "huang_rhys_factor": 25.1, "classical_barrier_to_nonradiative_capture_eV": 1.79, "emission_peak_if_radiative_eV": 3.04, "emission_width_at_300_K_eV": 0.7}}, "structure": {"cell": {"a": 5.965, "c": 8.48}, "sites": [["Ba", "4d", 0, 0.5, 0.25], ["Y", "2a", 0, 0, 0], ["Ta", "2b", 0, 0, 0.5], ["O", "4e", 0, 0, 0.2645], ["O", "8h", 0.2394, 0.29, 0]], "relaxed_in": "r²SCAN", "starting_structure": "a calculated one from the Materials Project"}, "ground_state": {"method": "r²SCAN", "program": "our DFT code", "energy_above_hull_meV_per_atom": 0, "magnetic_order": "none"}, "notes_on_the_results": {"notes": ["Aligned by the mean electrostatic potential, HSE06's valence-band top lies 0.73 eV below r²SCAN's, and its conduction-band bottom 0.28 eV above r²SCAN's, whose gap is 4.05 eV with the supercell's settings. These values leave out spin–orbit coupling, which narrows the ground state's gap by 0.07 eV. Unless it is said below, a deep level stays put while those edges move, so its depth changes by that edge's shift.", "The formation energies and levels are from single points in our DFT code with r²SCAN, at the same k-point, on the structures that VASP relaxed: the perfect cell's and the defect's at charges of +1 and −1, and also as the trapped hole distorts it. The elements' energies are our DFT code's too, as the chemical potentials are. The structures, the spins, the orbitals that decide which states count and the relaxation that follows a capture are VASP's. So are r²SCAN's own gap and band edges above, and the energy by which the perfect crystal traps a carrier, which therefore compares only roughly with the energies here.", "The level (+1/0) isn't settled, since if the localised hole comes out too deep, it comes out too near the valence band. At the level (0/−1) the hole is localised on a pair of O that were 2.79 Å apart. Its energy is taken from the orbital that it empties, in the distorted cell with that orbital filled, since r²SCAN would spread it out, and moves with the valence-band top from r²SCAN to HSE06.", "At a charge of −1, it has 12 O at 2.96 to 3.16 Å, where Ba had 12 O at 2.85 to 3.15 Å. At a charge of +1, it has 12 O at 2.67 to 3.29 Å, where Ba had 12 O at 2.85 to 3.15 Å, and 2 O atoms have moved 0.7 to 0.8 Å off their sites, and two O have formed a bond of 1.52 Å. At a charge of 0 the defect has the localised hole. It is shared by two O, which close from 2.79 to 2.40 Å and hold 42% of its orbital each.", "At a charge of 0 the defect can capture an electron from the conduction-band bottom, which frees 4.33 eV. The atoms then move, by 3.3 amu^½ Å in mass-weighted distance, and give 1.29 eV to phonons, so the emission peaks at 3.04 eV. Of that relaxation, 0.39 eV is the correction for the cell's size, mostly for the ions' polarisation beyond it. The motion and its forces are only those within the cell. By the forces that set off that motion, the phonons' mean energy is 51 meV, and so the Huang–Rhys factor is 25. That makes the band 0.61 eV wide at half its height in the cold, and 0.70 eV at 300 K. The two states' parabolas cross 1.8 eV up, which is the classical barrier to capture without light. Any error in HSE06's gap passes into these energies. Stiff modes rule the phonons' mean energy, so the Huang–Rhys factor is a lower bound. In our tests in GaN, this method's emission peaks were 0.15 to 0.9 eV too low.", "By this method a hole also traps itself in the perfect crystal, by 0.49 eV, so no more than the rest of its depth binds it to the defect.", "O₂ is taken as no richer than at 1000 K and 1 bar, and all else is at 0 K. With the Fermi level less than 3.07 eV below the conduction-band bottom its energy is below zero, so it would form until it had pushed the Fermi level back.", "The charge 0 is stable by only 0.18 eV, which is within this method's error, so it may not be stable at all. This K has no valence electron left to give once the defect's charge is −1, so at +1 the further holes are on the host's atoms. Only the nearest neighbours are listed, so longer bonds may be left out. In such a compound of Ta, HSE06's gap may be too wide as well as too narrow, and the levels' depths err with it. The edges' error also passes into the formation energies of charged states, and of those with a shallow or localised carrier.", "With two or more holes, this defect may have a lower structure than the search found, since two O atoms can then bond, and not every pair was tried. So the values that this is likeliest to change aren't given, and the others are for the structures that were found."]}, "run_times": {"this_property": ["Our DFT code, HSE06 single point with band energies (10 atoms, 4×4×4 k-mesh, bands at 2 k-points): 33 s on 16 vCPUs (Intel Xeon).", "Our DFT code, r²SCAN single point with band energies (10 atoms, 5×5×5 k-mesh, bands at 4 k-points): 14 s on 4 vCPUs (Intel Xeon).", "Our DFT code, r²SCAN DFPT Γ-point phonons, permittivity and Born charges with their ground state (10 atoms, 4×4×4 k-mesh, further k-points of its own for the field's response): 20 s on 16 vCPUs (AMD EPYC).", "pydefect, finite-size charge corrections, 18 runs: 2 to 4 s each on 4 vCPUs (AMD EPYC), summing to 45 s.", "Our DFT code, r²SCAN single point, 4 runs (60 atoms, 1 k-point): from 21 s to 58 s (charged cell) on 4 vCPUs (Intel Xeon), summing to 3.2 min.", "Our DFT code, r²SCAN single point with band energies (10 atoms, 5×5×5 k-mesh, bands at 16 k-points): 16 s on 4 vCPUs (Intel Xeon).", "Its runs, timed or not, include those on the perfect crystal, and any on an element, but not those behind its hull of competing phases."]}}